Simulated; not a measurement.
{"formula": "NaCrF4", "space_group": "P2_1/c", "property": "magnetic ordering temperature, exchange couplings and magnons", "method": {"name": "r²SCAN+U (U = 1 eV on Cr) fit to collinear orders' energies, with a classical Monte Carlo", "program": "The DFT code and UppASD 6.0.2", "known_error": "On oxides and fluorides with a U it was mostly too low, and came within a quarter of the measured ordering temperature for 7 of 9 in our first test but only 1 of 11 in a second, where it gave 0.1 to 2 times the measured one, and it was far too high for a ferromagnetic iodide."}, "notes": ["These values belong to the calculated collinear order, which may well not be the real one, and another order would have others.", "The couplings are from the energies of collinear orders, with the relaxed crystal held. 22 runs were made, in cells of up to 48 atoms. The k-meshes have 16 to 32 points.", "The magnons are from linear spin-wave theory without anisotropy.", "The Curie–Weiss temperature is much rougher than an ordering temperature, and can have the wrong sign where couplings compete.", "A coupling's neighbours are the number of such pairs that an atom of its first site has, on average.", "With the same couplings, quantum spins S would have mean-field and Curie–Weiss temperatures (S + 1)/S times as large as these classical ones.", "With a U the couplings and magnons may still be too strong. Classical spins order too low, which can hide that in the temperature.", "The remaining notes are on the crystal's structure and ground state.", "In our tests on five chlorides and bromides, the gap in r²SCAN with a U was up to 1.5 eV too narrow. We have tested no fluoride, whose gap may be several eV too narrow.", "r²SCAN+U can choose the wrong magnetic order, or give one to a crystal that really has none."], "caution": "Some of these results are doubtful; see the notes after them.", "structure": {"cell": {"a": 7.785, "b": 5.287, "c": 7.363, "beta": 100.58}, "sites": [["Na", "4e", 0.1404, 0.219, 0.3863], ["Cr", "4e", 0.3316, 0.7408, 0.2011], ["F", "4e", 0.1269, 0.5491, 0.188], ["F", "4e", 0.1966, 0.0225, 0.1226], ["F", "4e", 0.333, 0.6362, 0.95], ["F", "4e", 0.4547, 0.0685, 0.7964]], "relaxed_in": "r²SCAN+U (U = 1 eV on Cr)", "starting_structure": "a measured one from the Crystallography Open Database"}, "values": {"neel_temperature_K": 6.5, "mean_field_temperature_K": 13, "curie_weiss_temperature_K": -11, "model_keeps_the_order": true, "magnon_bandwidth_meV": 2.3, "fastest_magnon_speed_km_per_s": 0.9, "slowest_magnon_speed_km_per_s": 0.1, "mean_spins_with_what_they_induce_μB": {"Cr": 3.0}, "chief_couplings": [{"pair": "Cr–Cr", "distance_Å": 3.68, "neighbours": 2, "spins": "opposed", "J_meV": -0.67}, {"pair": "Cr–Cr", "distance_Å": 3.7, "neighbours": 2, "spins": "opposed", "J_meV": -0.88}, {"pair": "Cr–Cr", "distance_Å": 5.0, "neighbours": 1, "spins": "parallel", "J_meV": 0.04}, {"pair": "Cr–Cr", "distance_Å": 5.1, "neighbours": 1, "spins": "parallel", "J_meV": 0.03}, {"pair": "Cr–Cr", "distance_Å": 5.29, "neighbours": 2, "spins": "parallel", "J_meV": 0.02}, {"pair": "Cr–Cr", "distance_Å": 5.34, "neighbours": 1, "spins": "parallel", "J_meV": 0.02}, {"pair": "Cr–Cr", "distance_Å": 5.43, "neighbours": 1, "spins": "parallel", "J_meV": 0.01}, {"pair": "Cr–Cr", "distance_Å": 5.96, "neighbours": 2, "spins": "opposed", "J_meV": 0.01}, {"pair": "Cr–Cr", "distance_Å": 6.02, "neighbours": 1, "spins": "parallel", "J_meV": 0.01}, {"pair": "Cr–Cr", "distance_Å": 6.11, "neighbours": 1, "spins": "parallel", "J_meV": 0.01}, {"pair": "Cr–Cr", "distance_Å": 7.36, "neighbours": 2, "spins": "parallel", "J_meV": 0.06}]}, "ground_state": {"method": "r²SCAN+U", "program": "dft", "energy_above_hull_meV_per_atom": 0, "magnetic_order": "antiferromagnetic"}, "notes_on_the_results": {"notes": ["They are fitted to E = −Σ J e·e over pairs of unit vectors, so a positive J favours parallel spins. There are 12 couplings, out to 7.4 Å, which take in those of longer bonds. Of the couplings, 1 is too small to tell from none, and taken as none. The fit has no separate term for one bond within that reach. The fit misses the energies by 0.00 meV per spin, where those energies span 3.1 meV per spin.", "All of one atom's couplings add up to: Cr +3.35 meV. In such a sum each counts as positive where it favours this order. In the model, parallel spins lie 3.1 meV per spin above this order, with the structure held.", "In the model this order is stable against every small turn, so no spiral, canting or other order lies lower.", "In one direction its order has next to no stiffness, since its layers or chains are hardly coupled or since couplings cancel, and a lone layer or chain of such spins never quite orders. So the Monte Carlo's figure is only an estimate: the temperature at which the order spreads across the finite sample that was simulated, or across one of its layers. Whether and where the real crystal orders would depend on its anisotropy and on quantum fluctuations, which are left out.", "The remaining notes are on the crystal's structure and ground state.", "In rougher runs, whose k-points may differ, another magnetic order has nearly the lowest one's energy, and a gap in r²SCAN+U that is about 0.4 eV narrower."]}, "run_times": {"this_property": ["r²SCAN+U single point, 19 runs (spin-polarised): from 11 s (48 atoms, 18 k-points) to 22 s (48 atoms, 16 k-points) on 16 vCPUs (AMD EPYC), summing to 5.5 min.", "r²SCAN+U single point, 3 runs (24 atoms, 32 k-points, spin-polarised): 20 to 36 s each on 4 vCPUs (AMD EPYC), summing to 88 s.", "UppASD, classical Heisenberg Monte Carlo temperature scan with the model's ground state and spin waves (4 spins and 32 couplings per cell, supercells of some thousands of spins): 27 s on 16 vCPUs (Intel Xeon).", "Together these used 1.7 vCPU-hours."]}}